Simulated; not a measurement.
{"formula": "C18H8B2N4S4", "space_group": "P-1", "property": "orbital make-up of the electronic states", "method": {"name": "r²SCAN+rVV10, with Löwdin's projections of the states", "program": "our DFT code", "known_error": "In our tests on 61 crystals, our DFT code and VASP agreed within 0.05 eV on a centre and 1 point on a share nine times in ten, but another choice of orbitals often changes a share by 10 to 60% of itself, and typically moves a centre by 0.1 eV, or by 0.3 for an early metal's d and 0.7 for a metal's p."}, "notes": ["Our DFT code projects the states on free atoms' orbitals, made orthogonal by Löwdin's method, and our own script averages over energy, so counts and shares are approximate.", "A shell's centre is the mean energy of the middle 80% of its filled states, over all its element's atoms, and its marks are the means around their 10% and 90% points. Its count includes its share of the bonds, so a formally empty shell has one too.", "What a shell has below the lowest energy that is counted, as in the 2s bands of N, O and F, is left out, so its count can be short.", "Energies are from the valence-band top, and states are counted down to −12 eV. A shell may have gaps between its marks, so its centre is a mean and needn't be a level. Weight in a distant band can pull a mark far out, and the centre too.", "The shares of the highest filled and the lowest empty state are means over any states that are degenerate with them. Those within 0.3 eV can differ, since a flatter band nearby can outweigh that state.", "The rest of the states lies in shells that aren't named, such as most elements' outer s, or in no orbital, as between the atoms."], "caution": "The crystal's structure or ground state is in some doubt; see the notes after the results.", "values": {"filled_shells": {"C 2p": {"electrons_per_atom": 2.7, "centre_eV": -4.97, "lower_mark_eV": -9.8, "upper_mark_eV": -1.3}, "H 1s": {"electrons_per_atom": 0.7, "centre_eV": -5.56, "lower_mark_eV": -9.6, "upper_mark_eV": -2.9}, "B 2p": {"electrons_per_atom": 2.0, "centre_eV": -3.17, "lower_mark_eV": -7.4, "upper_mark_eV": -0.8}, "N 2p": {"electrons_per_atom": 3.4, "centre_eV": -3.92, "lower_mark_eV": -4.8, "upper_mark_eV": -2.5}, "S 3p": {"electrons_per_atom": 4.0, "centre_eV": -2.97, "lower_mark_eV": -6.6, "upper_mark_eV": -0.5}}, "shares_within_0.3_eV_of_the_valence_band_top_percent": {"C 2p": 54, "S 3p": 37, "B 2p": 7, "N 2p": 1, "the rest": 1}, "shares_within_0.3_eV_of_the_conduction_band_bottom_percent": {"C 2p": 56, "N 2p": 38, "S 3p": 5, "the rest": 2}, "shares_of_the_highest_filled_state_percent": {"C 2p": 49, "S 3p": 39, "B 2p": 10, "N 2p": 1, "the rest": 1}, "shares_of_the_lowest_empty_state_percent": {"C 2p": 56, "N 2p": 37, "S 3p": 5, "the rest": 2}}, "structure": {"cell": {"a": 6.769, "b": 7.12, "c": 10.568, "alpha": 80.98, "beta": 79.33, "gamma": 63.98}, "sites": [["C", "2i", 0.0079, 0.2767, 0.2275], ["C", "2i", 0.0536, 0.9397, 0.337], ["C", "2i", 0.113, 0.9552, 0.002], ["C", "2i", 0.145, 0.079, 0.2782], ["C", "2i", 0.1744, 0.0023, 0.6591], ["C", "2i", 0.2185, 0.665, 0.7672], ["C", "2i", 0.2201, 0.7486, 0.0592], ["C", "2i", 0.2394, 0.07, 0.9486], ["C", "2i", 0.31, 0.8044, 0.7121], ["H", "2i", 0.0788, 0.3851, 0.183], ["H", "2i", 0.3217, 0.0311, 0.2732], ["H", "2i", 0.3244, 0.5108, 0.8069], ["H", "2i", 0.4862, 0.7578, 0.7092], ["B", "2i", 0.0134, 0.3861, 0.5408], ["N", "2i", 0.3, 0.5794, 0.1072], ["N", "2i", 0.3379, 0.1677, 0.9043], ["S", "2i", 0.2097, 0.6917, 0.408], ["S", "2i", 0.2718, 0.1886, 0.5865]], "relaxed_in": "r²SCAN+rVV10", "starting_structure": "a measured one from the Crystallography Open Database"}, "ground_state": {"method": "r²SCAN+rVV10", "program": "our DFT code", "energy_above_hull_meV_per_atom": 424, "magnetic_order": "none"}, "notes_on_the_results": {"notes": ["The remaining notes are on the crystal's structure and ground state.", "In our tests on crystals of molecules, so narrow a gap in r²SCAN+rVV10 was typically 25 to 40% narrower than HSE06's, which may itself be too narrow."]}, "run_times": {"this_property": ["Our DFT code, r²SCAN+rVV10 single point with density of states (36 atoms, 48 k-points, 486-point k-mesh for the density of states): 3.0 min on 16 vCPUs (Intel Xeon)."]}}